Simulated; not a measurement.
{"formula": "YCuZnIn", "space_group": "F-43m", "property": "Bader charges", "method": {"name": "r²SCAN, with Bader's analysis of the density", "program": "our DFT code", "known_error": "In our tests on over 100 crystals, our DFT code's and VASP's mean charges of an element differed by 0.01 e in the median, and by about 0.3 e at most, in perchlorates, where our DFT code's match a calculation with all the electrons."}, "notes": ["A Bader charge is not an oxidation state: in a salt it's usually smaller, and in an alloy it also counts how the atoms share the space.", "Our own script averages the atoms' charges, and gives any maximum of the density on a bond between two like atoms of a non-metal or metalloid to those atoms.", "Electrons between the atoms, as in an electride, count as an atom's unless the density has a maximum there."], "values": {"mean_charges_e": {"Y": 1.52, "Cu": -0.72, "Zn": -0.54, "In": -0.26}, "mean_basin_volumes_Å3": {"Y": 15.4, "Cu": 18.4, "Zn": 18.6, "In": 22.4}}, "structure": {"cell": {"a": 6.686}, "sites": [["Y", "4a", 0, 0, 0], ["Cu", "4c", 0.25, 0.25, 0.25], ["Zn", "4d", 0.75, 0.75, 0.75], ["In", "4b", 0.5, 0.5, 0.5]], "relaxed_in": "r²SCAN", "starting_structure": "a calculated one from the Open Quantum Materials Database"}, "ground_state": {"method": "r²SCAN", "program": "our DFT code", "energy_above_hull_meV_per_atom": 93, "magnetic_order": "none"}, "run_times": {"this_property": ["Our DFT code, r²SCAN single point with Bader charges (4 atoms, 14×14×14 k-mesh): 16 s on 4 vCPUs (AMD EPYC)."]}}